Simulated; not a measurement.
{"title": "Dissociative adsorption, on bare Ge(100), with buckled dimers (p(2×2)): Sn(NMe₂)₄ dissociates at its bond to NMe₂", "sort": "dissociative adsorption", "process": "Steps of this sort occur in chemical vapour and atomic layer deposition. These molecules and this surface are one of many combinations that were calculated for comparison, and need not be a working process.", "equation": "Sn(NMe₂)₄ → Sn(NMe₂)₃* + NMe₂*", "notation": "A star marks what is bound to the surface. NMe₂ is dimethylamido.", "surface": "bare Ge(100), with buckled dimers (p(2×2))", "molecules": ["Sn(NMe₂)₄, tetrakis(dimethylamido)tin (TDMASn)"], "series": [{"series": "on several surfaces: Sn(NMe₂)₄ dissociates at its bond to NMe₂", "what_changes": "the surface", "here": "bare Ge(100), with buckled dimers (p(2×2))"}, {"series": "on bare Ge(100), with buckled dimers (p(2×2)): M(NMe₂)₄ dissociates at its bond to NMe₂", "what_changes": "the central atom M", "here": "Sn"}], "method": {"slab": "The slab was cut from the bulk crystal, with 7 atomic layers and an H-capped back. The lowest 2 layers and their H are held. The cell has r²SCAN+rVV10's own lattice constants. The p(2×2) buckling stands in for the real face's closely related c(4×2). For this record DFT relaxed all but the 32 held atoms of the slab's 72 (Ge₅₆H₁₆), in a periodic cell of 11.31 by 11.31 Å at 90° (1.28 nm²) that is 30 Å high.", "dft": "Plane-wave PAW DFT in our DFT code, with a cutoff of 510 eV (around which the plane waves fade out), a 2×2 mesh of k-points shifted from Γ by 0.5 and 0.5 of a step, Gaussian smearing of 0.01 eV and a dipole correction. Each gas is one molecule in a box, at the same cutoff. Structures were converged on r²SCAN+rVV10's own forces, to 0.03 eV/Å unless a doubt says otherwise, by our optimiser, in which a learned potential only chooses the next point. Each energy is then a single point with a search for lower electronic states, magnetic ones included. The values in HSE06-D3(BJ), rev-vdW-DF2 and RPBE are such single points on r²SCAN+rVV10's structures, and not those methods' own minima or saddles. RPBE has no dispersion term, so can put a state that dispersion binds, as it does a large adsorbed molecule, far too high.", "search": "Paths were searched with the potential PET-MAD (PET-MAD-S 1.6, learned from r²SCAN without spin), with D3(BJ) added. From 8 choices of reacting atoms it relaxed 160 poses with the bonds half made, tried to climb from 32 of them to saddles, and drove the bonds from 20 other starts, and found 16 paths, repeats included. The choices were of these sorts: with the molecule's Sn brought to a Ge atom bonded to three Ge, and its N to a Ge atom bonded to three Ge, across the bond between those; with the molecule's Sn brought to a Ge atom bonded to three Ge, and its N to a Ge atom bonded to three Ge. A second learned potential made 176 further searches for saddles and relaxed 200 poses of the adsorbed gas. One of the lowest paths was then tried in DFT. A lower path, or another reaction altogether, may exist. Any barrier between the gas and the path's start wasn't searched for in DFT."}, "known_errors": ["This sort of step missed our check against measurements. Against 2 measured activation energies of water's and methanol's sticking on Si(001), with zero-point terms added, r²SCAN+rVV10 was off by 0.45 eV on average (123% of their mean size), and too low in each. On the same structures the error was 0.27 eV (74%) in HSE06-D3(BJ), 0.33 eV (92%) in rev-vdW-DF2, 0.15 eV (40%) in RPBE. An apparent activation energy of sticking is only a rough measure of the saddle's energy from the gas. No precursor was checked.", "In 97 random steps of this kind, searched with one potential, a second search with twice the tries found a path more than 0.1 eV lower, or one with no barrier, in 16, where barriers averaged 0.9 eV. Three slower ones hadn't ended, and neither search can find a mechanism that wasn't among its routes.", "On our structures, mostly of non-metals, VASP's single points repeated 133 of r²SCAN+rVV10's barriers to 0.008 eV on average (1% of their mean size), and 159 reaction energies to 0.012 eV (1%). A finer k-mesh moved such values by under 0.01 eV on average (under 1%), and by 0.17 eV at most.", "Energies are electronic ones, extrapolated to no smearing, with no zero-point, thermal or entropy terms and no spin–orbit coupling. They hold for this slab and coverage, and the slab's size wasn't varied for this case."], "doubts": ["Some of these results are doubtful; see the notes after them."], "reacting_bonds": {"site_and_mechanism": "with the molecule's Sn brought to a Ge atom bonded to three Ge, and its N to a Ge atom bonded to three Ge", "bonds_to_form": ["Sn73–Ge52", "N84–Ge53"], "bonds_to_break": ["Sn73–N84"]}, "outcome": "No barrier was found along this path. DFT followed it downhill to the reacted state. It starts 0.34 eV below the reactants apart, with the gas's nearest atom 3.3 Å from one of the surface's.", "values": [{"quantity": "barrier from the path's start to its end", "definition": "No saddle was found, in r²SCAN+rVV10. The other methods didn't test that.", "eV": {"r²SCAN+rVV10": 0.0}}, {"quantity": "reaction energy", "definition": "The energy of the path's end less that of the reactants apart. It's negative where the step releases energy. The product is the minimum in which this path ends, and may not be the lowest.", "eV": {"r²SCAN+rVV10": -3.81, "HSE06-D3(BJ)": -3.92, "rev-vdW-DF2": -3.27, "RPBE": -1.34}, "agreement": "The slab's 3 methods with dispersion agree on the sign, and span 0.65 eV, or 17% of r²SCAN+rVV10's value. RPBE, without dispersion, has the same sign as r²SCAN+rVV10."}, {"quantity": "reaction energy to the lowest product found", "definition": "The same equation's energy, to the lowest product of a separate search over sites and conformers, which a learned potential proposed and DFT relaxed. No path to that product was calculated. This case's series take this value. Its route or site, before it relaxed: with the molecule's Sn brought to a Ge atom bonded to three Ge, and its N to a Ge atom bonded to three Ge. In it Ge52 is bonded to Ge44, Ge45, Ge49 and Sn73; Ge53 is bonded to N84, Ge45, Ge46 and Ge50; Sn73 is bonded to N75, N102, N93 and Ge52; N84 is bonded to C85, C83 and Ge53.", "eV": {"r²SCAN+rVV10": -4.21, "HSE06-D3(BJ)": -4.27, "rev-vdW-DF2": -3.63, "RPBE": -1.53}, "agreement": "The slab's 3 methods with dispersion agree on the sign, and span 0.64 eV, or 15% of r²SCAN+rVV10's value. RPBE, without dispersion, has the same sign as r²SCAN+rVV10."}], "states": {"about": "All of these are r²SCAN+rVV10's, unless a key names another method. An atom's number is its place in the cell, and a bonded neighbour is any atom within about 1.3 times the sum of the covalent radii, which at a saddle can be a mere contact. Energies count from the surface before the step, with any arriving gas far away. Bader's charges are left out where their basins were doubtful, and on a slab with covalent bonds between like atoms, where their signs can mislead. Löwdin's are on another scale, and are too positive by the electrons that their orbitals miss, as their mean shows. A slab's gap and edges are those of the whole thin slab at its k-points, surface states and underside included, so they aren't the material's own. Those points omit Γ, so they can overstate even the slab's gap, and serve only to compare states. Where a molecule has no bound empty level, its LUMO is a state of its box. The dipole is the whole cell's, and is positive where its positive end is on top.", "in_order": [{"state": "the surface before the step", "is": "a minimum", "bonded_neighbours_Å": {"Ge52": "Ge44 2.53, Ge45 2.53, Ge49 2.53", "Ge53": "Ge46 2.44, Ge45 2.44, Ge50 2.53"}, "loewdin_charges_e": {"Ge52": -0.09, "Ge53": 0.2, "mean of all atoms": 0.03}, "gap_eV": {"r²SCAN+rVV10": 0.42, "HSE06-D3(BJ)": 0.76}, "band_edges_from_the_vacuum_eV": {"r²SCAN+rVV10": {"highest_filled": -5.0, "lowest_empty": -4.58}, "HSE06-D3(BJ)": {"highest_filled": -5.1, "lowest_empty": -4.34}}, "dipole_e_Å": -0.15}, {"state": "the arriving gas", "is": "a molecule of SnC₈H₂₄N₄", "lengths_Å": {"Sn73–N84": 2.03}, "bonded_neighbours_Å": {"Sn73": "N93 2.03, N75 2.03, N102 2.03, N84 2.03", "N84": "C85 1.45, C83 1.45, Sn73 2.03"}, "loewdin_charges_e": {"Sn73": 1.45, "N84": -0.48, "mean of all atoms": 0.04}, "homo_lumo_gap_eV": {"r²SCAN+rVV10": 3.89, "HSE06-D3(BJ)": 4.82}}, {"state": "the path's start", "is": "no minimum, but the point from which DFT's free relaxation began, as the potential's search placed it", "energy_eV": -0.34, "lengths_Å": {"Sn73–Ge52": 5.35, "N84–Ge53": 4.47, "Sn73–N84": 2.05}}, {"state": "the path's end", "is": "a minimum", "energy_eV": -3.81, "lengths_Å": {"Sn73–Ge52": 2.62, "N84–Ge53": 1.87, "Sn73–N84": 4.93}, "bonded_neighbours_Å": {"Ge52": "Ge44 2.44, Ge45 2.46, Ge49 2.50, Sn73 2.62", "Ge53": "N84 1.87, Ge45 2.46, Ge46 2.50, Ge50 2.55", "Sn73": "N102 2.02, N75 2.05, N93 2.29, Ge52 2.62", "N84": "C83 1.45, C85 1.45, Ge53 1.87"}, "loewdin_charges_e": {"Ge52": -0.1, "Ge53": 0.36, "Sn73": 1.11, "N84": -0.39, "mean of all atoms": 0.03}, "gap_eV": {"r²SCAN+rVV10": 0.51, "HSE06-D3(BJ)": 0.86}, "dipole_e_Å": 0.5, "other_bonds_since_the_reactants": "Ge51–N93 formed"}]}, "structures": {"about": "Positions in Å of the reacting groups and the atoms that hold them, with the vacuum along +z. The slab is periodic in its plane, so two bonded atoms may be printed a cell apart. The minima and saddles are r²SCAN+rVV10's.", "the path's start": "Ge44 7.09 1.57 14.07; Ge45 9.74 4.21 14.08; Ge46 12.74 7.22 14.07; Ge49 6.34 4.96 14.85; Ge50 8.90 8.05 15.69; Ge51 4.94 0.70 14.85; Ge52 8.02 3.27 15.69; Ge53 10.60 6.35 14.88; Sn73 9.96 4.21 20.59; C74 7.31 5.54 21.25; N75 7.96 4.35 20.77; C76 7.06 3.43 20.10; H77 6.83 6.12 20.45; H78 8.02 6.20 21.76; H79 6.52 5.29 21.98; H80 7.60 2.56 19.73; H81 6.54 3.90 19.24; H82 6.29 3.08 20.80; C83 12.17 5.57 19.07; N84 10.73 5.59 19.29; C85 10.23 6.95 19.41; H86 12.53 4.54 19.00; H87 12.74 6.08 19.86; H88 12.41 6.07 18.13; H89 10.45 7.51 18.50; H90 9.15 6.94 19.54; H91 10.67 7.51 20.25; C92 10.71 2.21 18.41; N93 10.61 2.46 19.83; C94 10.57 1.25 20.63; H95 9.87 1.61 18.02; H96 10.73 3.15 17.85; H97 11.64 1.66 18.17; H98 9.72 0.60 20.36; H99 10.49 1.50 21.69; H100 11.49 0.67 20.49; C101 9.73 4.56 23.60; N102 10.62 4.22 22.51; C103 12.00 4.58 22.78; H104 8.71 4.28 23.35; H105 9.74 5.64 23.84; H106 10.03 4.02 24.50; H107 12.65 4.26 21.97; H108 12.35 4.08 23.69; H109 12.14 5.67 22.93", "the path's end": "Ge44 6.98 1.46 13.79; Ge45 9.95 4.34 14.03; Ge46 12.71 7.18 14.12; Ge49 6.23 5.10 14.80; Ge50 8.94 8.05 15.70; Ge51 5.10 0.71 15.17; Ge52 7.96 3.31 15.05; Ge53 10.73 6.27 15.34; Sn73 7.50 2.19 17.36; C74 7.44 3.92 19.74; N75 6.54 3.15 18.90; C76 5.41 3.97 18.48; H77 7.80 4.85 19.26; H78 8.31 3.33 20.02; H79 6.92 4.21 20.66; H80 4.73 3.42 17.83; H81 5.72 4.89 17.93; H82 4.85 4.30 19.36; C83 11.99 4.47 17.10; N84 11.06 5.58 17.05; C85 11.35 6.56 18.09; H86 11.73 3.72 16.35; H87 11.95 3.99 18.09; H88 13.04 4.77 16.93; H89 12.37 6.97 18.02; H90 10.64 7.39 18.03; H91 11.23 6.09 19.07; C92 6.90 -0.73 16.84; N93 6.05 0.47 16.95; C94 5.08 0.28 18.05; H95 6.29 -1.61 16.61; H96 7.63 -0.60 16.04; H97 7.44 -0.92 17.77; H98 4.47 -0.61 17.86; H99 4.43 1.15 18.13; H100 5.61 0.15 19.00; C101 8.86 0.60 19.58; N102 9.02 1.27 18.31; C103 10.18 0.82 17.57; H104 7.95 0.94 20.08; H105 9.71 0.83 20.25; H106 8.81 -0.49 19.49; H107 10.27 1.35 16.62; H108 10.15 -0.26 17.35; H109 11.10 1.01 18.14"}, "notes_on_the_results": {"doubts": ["Off the path, the search met a minimum at -2.10 eV in r²SCAN+rVV10, in which bonds have already changed (Sn73–N84 parted). So there may be an easier way, and no value counts from it."]}, "run_times": ["search for the step's paths with the learned potential PET-MAD and D3(BJ) (109 atoms): 4,269 s on 16 vCPUs (AMD EPYC).", "first guesses at the step's saddles with the learned potential PET-MAD and D3(BJ) (109 atoms): 504 s on 16 vCPUs (AMD EPYC).", "searches for saddles and their ends with a learned potential, and not DFT, 3 runs (109 atoms): 43 to 239 s each on one shared H100.", "turning groups about their bonds, with no energies: 3 s on 4 vCPUs (Intel Xeon).", "relaxations with a learned potential, and not DFT, 2 runs (109 atoms): 40 to 63 s each on one shared H100.", "checks of the proposed structures with the learned potential PET-MAD and D3(BJ), 2 runs (109 atoms): 23 to 162 s each on 8 vCPUs (AMD EPYC).", "r²SCAN+rVV10 relaxation in our DFT code, with the learned potential PET-MAD choosing the steps, 9 runs (72 to 109 atoms): 82 to 1,508 s each on 16 vCPUs (AMD EPYC, Intel Xeon).", "r²SCAN+rVV10 single point in our DFT code, with a search for lower electronic states, 11 runs (72 to 109 atoms): 230 to 604 s each on 16 vCPUs (AMD EPYC, Intel Xeon).", "r²SCAN+rVV10 relaxation of a molecule in our DFT code, with the learned potential PET-MAD choosing the steps (37 atoms): 61 s on 16 vCPUs (Intel Xeon).", "r²SCAN+rVV10 single point of a molecule in our DFT code, with a search for lower electronic states (37 atoms): 39 s on 16 vCPUs (AMD EPYC).", "r²SCAN+rVV10 search for saddles and their ends in our DFT code, with the learned potential PET-MAD choosing the steps (109 atoms): 1,064 s on 16 vCPUs (AMD EPYC).", "search for the lowest product with the learned potential PET-MAD and D3(BJ) (109 atoms): 460 s on 16 vCPUs (Intel Xeon).", "rev-vdW-DF2 single point in our DFT code, with a search for lower electronic states, 2 runs (72 to 109 atoms): 126 to 319 s each on 16 vCPUs (AMD EPYC, Intel Xeon).", "RPBE single point in our DFT code, with a search for lower electronic states, 2 runs (72 to 109 atoms): 99 to 191 s each on 16 vCPUs (AMD EPYC).", "HSE06-D3(BJ) single point in our DFT code, with a search for lower electronic states (109 atoms): 29 s on one H100.", "rev-vdW-DF2 single point of a molecule in our DFT code, with a search for lower electronic states (37 atoms): 21 s on 16 vCPUs (AMD EPYC).", "RPBE single point of a molecule in our DFT code, with a search for lower electronic states (37 atoms): 19 s on 16 vCPUs (AMD EPYC).", "HSE06-D3(BJ) single point of a molecule in our DFT code, with a search for lower electronic states (37 atoms): 11 s on one H200.", "HSE06-D3(BJ) single point in our DFT code, with a search for lower electronic states (72 atoms): 24 s on one H200.", "rev-vdW-DF2 single points on 2 structures in our DFT code, with a search for lower electronic states (109 atoms): 438 s on 16 vCPUs (Intel Xeon 6975P-C).", "RPBE single points on 2 structures in our DFT code, with a search for lower electronic states (109 atoms): 329 s on 16 vCPUs (AMD EPYC).", "HSE06-D3(BJ) single points on 2 structures in our DFT code, with a search for lower electronic states (109 atoms): 50 s on one H100.", "r²SCAN+rVV10 force constants by finite differences in our DFT code, 4 runs (37 to 109 atoms): 541 to 4,226 s each on 16 vCPUs (AMD EPYC, Intel Xeon)."]}